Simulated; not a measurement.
{"formula": "HfTiMoCu", "space_group": "F-43m", "property": "plasma frequency and Fermi velocity", "method": {"name": "r²SCAN", "program": "The DFT code and BoltzTraP2 26.3.1", "known_error": "In our tests on 28 metals, its plasma frequencies missed the measured ones by 13% in the median and were mostly too high, most of all in the magnets Fe and FeSn, at 1.7 and 2.6 times the measured."}, "notes": ["BoltzTraP2 interpolated the bands from 120 irreducible k-points. The sums over the Fermi surface are at 300 K, without spin–orbit coupling. The plasma frequency is Drude's, unscreened. All electrons are taken to have one mean free path λ, which isn't calculated. Correlations that make electrons heavier are left out."], "structure": {"cell": {"a": 6.372}, "sites": [["Hf", "4a", 0, 0, 0], ["Ti", "4b", 0.5, 0.5, 0.5], ["Mo", "4c", 0.25, 0.25, 0.25], ["Cu", "4d", 0.75, 0.75, 0.75]], "relaxed_in": "r²SCAN", "starting_structure": "a calculated one from the Alexandria database"}, "values": {"plasma_frequency_eV": 4.55, "rms_fermi_velocity_1e5_m_per_s": 4.25, "resistivity_times_mean_free_path_1e-16_ohm_m2": 10.2}, "ground_state": {"method": "r²SCAN", "program": "dft", "energy_above_hull_meV_per_atom": 71, "magnetic_order": "none"}, "notes_on_the_results": {"notes": ["On their own k-mesh, these sums have 0.71 states per eV and atom at the Fermi level."]}, "run_times": {"this_property": ["r²SCAN single point with band energies, 3 runs (4 atoms, 9×9×9 k-mesh): from 9 s (bands at 47 k-points) to 22 s (bands at 320 k-points) on 4 vCPUs (Intel Xeon), summing to 43 s.", "BoltzTraP2, band interpolation and Boltzmann transport, 2 runs (4 atoms, 3 bands): 3 s (47 irreducible k-points) and 3 s (120 irreducible k-points) on 4 vCPUs (AMD EPYC).", "Together these used 3.3 vCPU-minutes."]}}